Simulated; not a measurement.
{"formula": "Sb(SO4)F3", "space_group": "P2_12_12_1", "property": "effective masses", "method": {"name": "r²SCAN+rVV10 without spin–orbit coupling or phonons, as the bare bands' conductivity masses, averaged over each edge's carriers at 300 K", "program": "The DFT code and BoltzTraP2 26.3.1", "known_error": "We have no test on bands as narrow as its holes', whose masses depend strongly on the functional, and whose real carriers often hop as small polarons, while in our tests the electrons' masses of 12 semiconductors were 8% off HSE06's."}, "notes": ["A carrier's mass is the harmonic mean over directions.", "The distance to the next band is the least at one k-point, among the states within 0.1 eV of the edge.", "A density-of-states mass gives the effective density of states at 300 K, and can lie under the conductivity mass where a band isn't parabolic.", "The remaining notes are on the crystal's structure and ground state.", "The gap in r²SCAN+rVV10 is typically 20 to 30% too narrow, by our tests."], "caution": "The crystal's structure or ground state is in some doubt; see the notes after the results.", "values": {"electron_mass_mₑ": 0.71, "electron_masses_by_direction_mₑ": {"along b": 0.62, "along c": 0.63, "along a": 1.0}, "electron_density_of_states_mass_mₑ": 0.71, "effective_density_of_conduction_states_at_300_K_per_cm3": 1.5e+19, "conduction_bottom_at": "Γ", "distance_to_the_next_conduction_band_eV": 1.03, "hole_mass_mₑ": 12, "hole_masses_by_direction_mₑ": {"along a": 8.0, "along b": 11, "along c": 33}, "hole_density_of_states_mass_mₑ": 8.4, "effective_density_of_valence_states_at_300_K_per_cm3": 6.1e+20, "valence_top_at": "Γ", "distance_to_the_next_valence_band_eV": 0.0}, "structure": {"cell": {"a": 5.706, "b": 8.361, "c": 10.012}, "sites": [["Sb", "4a", 0.2206, -0.0131, 0.5708], ["S", "4a", 0.0438, 0.8034, 0.8311], ["O", "4a", 0.1804, 0.2086, 0.6534], ["O", "4a", 0.0385, 0.923, 0.9445], ["O", "4a", 0.0085, 0.401, 0.7924], ["O", "4a", 0.2498, 0.2895, 0.3249], ["F", "4a", 0.0358, 1.04, 0.1906], ["F", "4a", 0.2401, 0.2141, -0.0061], ["F", "4a", 0.0309, 0.535, 1.0399]], "relaxed_in": "r²SCAN+rVV10", "starting_structure": "a calculated one from the Materials Project"}, "ground_state": {"method": "r²SCAN+rVV10", "program": "dft", "energy_above_hull_meV_per_atom": 0, "magnetic_order": "none"}, "notes_on_the_results": {"notes": ["The remaining notes are on the crystal's structure and ground state.", "The crystal's relaxation moved far from the starting structure.", "The crystal's strongest bonds, judged by their lengths, formed chains before its relaxation, and now form a three-dimensional network."]}, "run_times": {"this_property": ["r²SCAN+rVV10 single point with band energies, 5 runs (36 atoms, 24 k-points): from 20 s (bands at 30 k-points) to 2.5 min (bands at 320 k-points) on 16 vCPUs (AMD EPYC), summing to 6.4 min.", "BoltzTraP2, band interpolation and Boltzmann transport (36 atoms, 11 bands, 216 irreducible k-points): 4 s on 4 vCPUs (AMD EPYC).", "Together these used 1.7 vCPU-hours."]}}